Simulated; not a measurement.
{"series": "Capture at the levels of F_O–Sn_Zn in wurtzite ZnO", "what_changes": "the charge", "about": "These values are gathered from the members' own records, and the series may have further members that aren't given here. A pair of members is compared in the methods that have both. The methods disagree on it if two put it in opposite orders, each by more than any stated margin, and it's otherwise too close to tell if one is within that margin. Signs are counted likewise. A percentage is null where the mean size is within the margin. Agreement between methods doesn't show that they're right.", "quantities": [{"quantity": "the level above the valence band, in eV", "methods_and_checks": ["DFT, in supercells of 120 to 224 sites, with the screened hybrid HSE06, r²SCAN with 1/ε∞ of exact exchange (DD-r²SCAN), the middle-range hybrid HISS and plain r²SCAN. Each has its own band edges and its own curves, along the line between the two charges' minima. A small v is a vacancy. HSE06's levels passed their lab check, missing 55 measured ones, mostly in Si, Ge and GaN, by 0.13 eV on average (10% of the gap), while HISS's and r²SCAN's failed it. HSE06's differences within a host missed by 0.14 eV, nearly their own mean size, its only three in oxides were about 0.4 eV too shallow, and no gate oxide or silicon nitride was checked."], "members": [{"member": "(+3/+2)", "note": "+2 is never the stable charge. Its own record has further notes.", "HSE06": 1.88, "DD-r²SCAN": 2.29, "HISS": 2.52, "r²SCAN": 0.89}, {"member": "(+2/+1)", "note": "+2 is never the stable charge. Its own record has further notes.", "HSE06": 0.99, "DD-r²SCAN": 1.39, "HISS": 1.49, "r²SCAN": 0.12}], "agreement": {"margin": 0.03, "all methods": {"on_each_member's_sign": {"disagree": 0}, "on_each_pair's_order": {"disagree": 0}}, "DD-r²SCAN against HSE06": {"on_each_member's_sign": {"disagree": 0}, "on_each_pair's_order": {"disagree": 0}, "mean_difference": 0.405, "mean_absolute_difference_as_percent_of_the_mean_size": 28.2, "mean_absolute_difference_in_changes_between_members_as_percent_of_their_mean_size": 1.1}, "HISS against HSE06": {"on_each_member's_sign": {"disagree": 0}, "on_each_pair's_order": {"disagree": 0}, "mean_difference": 0.57, "mean_absolute_difference_as_percent_of_the_mean_size": 39.7, "mean_absolute_difference_in_changes_between_members_as_percent_of_their_mean_size": 15.7}, "r²SCAN against HSE06": {"on_each_member's_sign": {"disagree": 0}, "on_each_pair's_order": {"disagree": 0}, "mean_absolute_difference_as_percent_of_the_mean_size": 64.8, "mean_absolute_difference_in_changes_between_members_as_percent_of_their_mean_size": 13.5}}}, {"quantity": "the mean of the two charges' relaxation energies, in eV", "methods_and_checks": ["DFT, in supercells of 120 to 224 sites, with the screened hybrid HSE06, r²SCAN with 1/ε∞ of exact exchange (DD-r²SCAN), the middle-range hybrid HISS and plain r²SCAN. Each has its own band edges and its own curves, along the line between the two charges' minima. A small v is a vacancy. These missed their lab check: 20 in HSE06, mostly in GaN, were too large by 0.17 eV on average (53% of their mean), as an offset and not a factor, though changes within a host were good to 28%."], "members": [{"member": "(+3/+2)", "note": "+2 is never the stable charge. Its own record has further notes. HSE06's, DD-r²SCAN's, HISS's and r²SCAN's rest on an extended curve."}, {"member": "(+2/+1)", "note": "+2 is never the stable charge. Its own record has further notes. r²SCAN's rests on an extended curve.", "DD-r²SCAN": 1.04, "r²SCAN": 0.79}]}, {"quantity": "the classical barrier to capturing an electron, in eV, where the level is in the gap and the curves give one under 2.5", "methods_and_checks": ["DFT, in supercells of 120 to 224 sites, with the screened hybrid HSE06, r²SCAN with 1/ε∞ of exact exchange (DD-r²SCAN), the middle-range hybrid HISS and plain r²SCAN. Each has its own band edges and its own curves, along the line between the two charges' minima. A small v is a vacancy. These missed their lab check: half of 16 in HSE06 were 0.12 to 2.3 eV where the measured activation energy is under 0.09, so a high one doesn't show that the real capture is slow."], "members": [{"member": "(+3/+2)", "note": "+2 is never the stable charge. Its own record has further notes. HSE06's, DD-r²SCAN's, HISS's and r²SCAN's rest on an extended curve.", "HSE06": 0.03, "DD-r²SCAN": 0.0, "HISS": 0.02, "r²SCAN": 0.05}, {"member": "(+2/+1)", "note": "+2 is never the stable charge. Its own record has further notes. HSE06's, HISS's and r²SCAN's rest on an extended curve.", "HSE06": 0.09, "r²SCAN": 0.04}]}, {"quantity": "the classical barrier to capturing a hole, in eV, where the level is in the gap and the curves give one under 2.5", "methods_and_checks": ["DFT, in supercells of 120 to 224 sites, with the screened hybrid HSE06, r²SCAN with 1/ε∞ of exact exchange (DD-r²SCAN), the middle-range hybrid HISS and plain r²SCAN. Each has its own band edges and its own curves, along the line between the two charges' minima. A small v is a vacancy. These missed their lab check: half of 16 in HSE06 were 0.12 to 2.3 eV where the measured activation energy is under 0.09, so a high one doesn't show that the real capture is slow."], "members": [{"member": "(+3/+2)", "note": "+2 is never the stable charge. Its own record has further notes.", "HSE06": 0.06, "r²SCAN": 0.02}, {"member": "(+2/+1)", "note": "+2 is never the stable charge. Its own record has further notes.", "HSE06": 0.0, "DD-r²SCAN": 0.05, "HISS": 0.04}]}]}